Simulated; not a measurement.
{"formula": "CaTi2S4", "space_group": "C2/m", "property": "orbital make-up of the electronic states", "method": {"name": "r²SCAN, with Löwdin's projections of the states", "program": "our DFT code", "known_error": "In our tests on 61 crystals, our DFT code and VASP agreed within 0.05 eV on a centre and 1 point on a share nine times in ten, but another choice of orbitals often changes a share by 10 to 60% of itself, and typically moves a centre by 0.1 eV, or by 0.3 for an early metal's d and 0.7 for a metal's p."}, "notes": ["Our DFT code projects the states on free atoms' orbitals, made orthogonal by Löwdin's method, and our own script averages over energy, so counts and shares are approximate.", "A shell's centre is the mean energy of the middle 80% of its filled states, over all its element's atoms, and its marks are the means around their 10% and 90% points. Its count includes its share of the bonds, so a formally empty shell has one too.", "Energies are from the Fermi level, and states are counted down to −17 eV. A shell may have gaps between its marks, so its centre is a mean and needn't be a level. Weight in a distant band can pull a mark far out, and the centre too.", "Densities of states are of both spins, and are converged to about 5%, except beside narrow peaks and in dips. Those at the Fermi level are averaged over about 0.1 eV, so beside a steep edge they take in its tail.", "The rest of the states lies in shells that aren't named, such as most elements' outer s, or in no orbital, as between the atoms. Most metals' empty p shells aren't projected on, so their neighbours' counts and shares take in part of that weight.", "The empty d shell of Ca is projected on for the shares, and not for the counts.", "The d shell of Ca is wide enough to take in part of the neighbours' states, so its weight at the Fermi level can be too high.", "The remaining notes are on the crystal's structure and ground state.", "Without a U, r²SCAN can turn an insulating sulfide or selenide with moments into a metal, as r²SCAN did GaV₄S₈ in our tests, though most such metals had no gap in HSE06 either.", "r²SCAN can give a metal moments that are too large, or that the real one lacks, and can choose the wrong order."], "caution": "The crystal's structure or ground state is in some doubt; see the notes after the results.", "structure": {"cell": {"a": 14.177, "b": 3.594, "c": 6.061, "beta": 111.67}, "sites": [["Ca", "2a", 0, 0, 0], ["Ti", "4i", 0.2578, 0, 0.2872], ["S", "4i", 0.1344, 0, 0.4808], ["S", "4i", 0.3487, 0, -0.0038]], "relaxed_in": "r²SCAN", "starting_structure": "a calculated one from the Materials Project"}, "values": {"filled_shells": {"Ti 3d": {"electrons_per_atom": 2.7, "centre_eV": -2.86, "lower_mark_eV": null, "upper_mark_eV": -0.2}, "S 3p": {"electrons_per_atom": 4.9, "centre_eV": -3.78, "lower_mark_eV": -5.3, "upper_mark_eV": -2.4}}, "states_at_the_fermi_level_per_eV_per_atom": 0.23, "mean_states_per_eV_per_atom_in_ranges_from_the_fermi_level": {"−1.5 to 0 eV": 0.19, "−0.3 to 0 eV": 0.4, "0 to 0.3 eV": 0.2, "0 to 1.5 eV": 0.65}, "shares_at_the_fermi_level_percent": {"Ti 3d": 82, "S 3p": 13, "Ca 3d": 3, "the rest": 3}, "states_at_the_fermi_level_per_eV_per_atom_of_its_element": {"Ca 3d": 0.045, "Ti 3d": 0.66, "S 3p": 0.05}}, "ground_state": {"method": "r²SCAN", "program": "our DFT code", "energy_above_hull_meV_per_atom": 56, "magnetic_order": "ferromagnetic", "kind_of_order_is_decided_in_this_method": false}, "notes_on_the_results": {"notes": ["Part of Ti 3d lies far down, among the s bands, which pull its lower mark down to −7.5 eV, so that isn't given as a value.", "Within 1.5 eV of the Fermi level the density of states, per eV and atom and averaged over about 0.1 eV, is highest (1.27) at +0.95 eV. It stays above half of that from +0.73 to +1.38 eV. Unaveraged, it is under 0.002, as in a gap or a very light band, from about −1.32 to −0.77 eV.", "The remaining notes are on the crystal's structure and ground state.", "The magnetic order is undecided, since the lowest states are too close to rank with confidence."]}, "run_times": {"this_property": ["Our DFT code, r²SCAN single point with density of states, 2 runs (7 atoms, 700 k-points, 4,332-point k-mesh for the density of states, spin-polarised): 1.9 to 2.4 min each on 16 vCPUs (Intel Xeon).", "Of these, the runs added for the analysis of the shells (methods run: r²SCAN) used 39 vCPU-minutes.", "Of these, the runs added for the analysis of the Fermi level (methods run: r²SCAN) used 31 vCPU-minutes.", "A calculation may also rest on runs that weren't added for it."]}}